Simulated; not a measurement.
{"series": "Capture at the levels of C_Si–Cl_C in 4H-SiC", "what_changes": "the charge", "about": "These values are gathered from the members' own records, and the series may have further members that aren't given here. A pair of members is compared in the methods that have both. The methods disagree on it if two put it in opposite orders, each by more than any stated margin, and it's otherwise too close to tell if one is within that margin. Signs are counted likewise. A percentage is null where the mean size is within the margin. Agreement between methods doesn't show that they're right.", "quantities": [{"quantity": "the level above the valence band, in eV", "methods_and_checks": ["DFT, in supercells of 120 to 224 sites, with the screened hybrid HSE06, r²SCAN with 1/ε∞ of exact exchange (DD-r²SCAN), the middle-range hybrid HISS and plain r²SCAN. Each has its own band edges and its own curves, along the line between the two charges' minima. A small v is a vacancy. HSE06's levels passed their lab check, missing 55 measured ones, mostly in Si, Ge and GaN, by 0.13 eV on average (10% of the gap), while HISS's and r²SCAN's failed it. HSE06's differences within a host missed by 0.14 eV, nearly their own mean size, its only three in oxides were about 0.4 eV too shallow, and no gate oxide or silicon nitride was checked."], "members": [{"member": "(+3/+2)", "note": "It lies on the hexagonal site of C and the quasi-cubic site of Si. Its own record has further notes.", "HSE06": 0.95, "HISS": 1.14, "r²SCAN": 0.55}, {"member": "(+2/+1)", "note": "It lies on the hexagonal site of C and the quasi-cubic site of Si. Its own record has further notes.", "HSE06": 1.98, "DD-r²SCAN": 2.2, "HISS": 2.41, "r²SCAN": 1.61}, {"member": "(+1/0)", "note": "It lies on the hexagonal site of C and the quasi-cubic site of Si. Its own record has further notes.", "HSE06": 2.64, "DD-r²SCAN": 2.72, "r²SCAN": 2.16}, {"member": "(0/-1)", "note": "It lies on the hexagonal site of C and the quasi-cubic site of Si. Its own record has further notes. The search for starts, in HSE06 or r²SCAN, met a state well under its own lowest C_Si–Cl_C(-1), at this charge or another, in which the host had rearranged further or another defect had formed. That state wasn't taken as a start.", "HSE06": 2.91, "DD-r²SCAN": 3.09, "HISS": 3.32}]}, {"quantity": "the mean of the two charges' relaxation energies, in eV", "methods_and_checks": ["DFT, in supercells of 120 to 224 sites, with the screened hybrid HSE06, r²SCAN with 1/ε∞ of exact exchange (DD-r²SCAN), the middle-range hybrid HISS and plain r²SCAN. Each has its own band edges and its own curves, along the line between the two charges' minima. A small v is a vacancy. These missed their lab check: 20 in HSE06, mostly in GaN, were too large by 0.17 eV on average (53% of their mean), as an offset and not a factor, though changes within a host were good to 28%."], "members": [{"member": "(+3/+2)", "note": "It lies on the hexagonal site of C and the quasi-cubic site of Si. Its own record has further notes.", "HSE06": 0.38, "DD-r²SCAN": 0.39, "HISS": 0.42, "r²SCAN": 0.36}, {"member": "(+2/+1)", "note": "It lies on the hexagonal site of C and the quasi-cubic site of Si. Its own record has further notes.", "HSE06": 0.54, "DD-r²SCAN": 0.62, "HISS": 0.67, "r²SCAN": 0.51}, {"member": "(+1/0)", "note": "It lies on the hexagonal site of C and the quasi-cubic site of Si. Its own record has further notes. r²SCAN's rests on an extended curve.", "DD-r²SCAN": 0.71, "HISS": 0.74, "r²SCAN": 0.63}, {"member": "(0/-1)", "note": "It lies on the hexagonal site of C and the quasi-cubic site of Si. Its own record has further notes.", "HSE06": 0.49, "DD-r²SCAN": 0.53, "HISS": 0.58}]}, {"quantity": "the classical barrier to capturing an electron, in eV, where the level is in the gap and the curves give one under 2.5", "methods_and_checks": ["DFT, in supercells of 120 to 224 sites, with the screened hybrid HSE06, r²SCAN with 1/ε∞ of exact exchange (DD-r²SCAN), the middle-range hybrid HISS and plain r²SCAN. Each has its own band edges and its own curves, along the line between the two charges' minima. A small v is a vacancy. These missed their lab check: half of 16 in HSE06 were 0.12 to 2.3 eV where the measured activation energy is under 0.09, so a high one doesn't show that the real capture is slow."], "members": [{"member": "(+3/+2)", "note": "It lies on the hexagonal site of C and the quasi-cubic site of Si. Its own record has further notes. HSE06's is over 2.5."}, {"member": "(+2/+1)", "note": "It lies on the hexagonal site of C and the quasi-cubic site of Si. Its own record has further notes. HSE06's is not found, as the level stops moving."}, {"member": "(+1/0)", "note": "It lies on the hexagonal site of C and the quasi-cubic site of Si. Its own record has further notes. HSE06's, DD-r²SCAN's and r²SCAN's rest on an extended curve.", "HSE06": 0.0, "DD-r²SCAN": 0.01, "HISS": 0.0, "r²SCAN": 0.01}, {"member": "(0/-1)", "note": "It lies on the hexagonal site of C and the quasi-cubic site of Si. Its own record has further notes.", "HSE06": 0.03, "DD-r²SCAN": 0.0, "HISS": 0.01, "r²SCAN": 0.07}], "agreement": {"margin": 0.03, "all methods": {"on_each_member's_sign": {"agree": 0, "disagree": 0}, "on_each_pair's_order": {"agree": 0, "disagree": 0}}, "DD-r²SCAN against HSE06": {"on_each_member's_sign": {"agree": 0, "disagree": 0}, "on_each_pair's_order": {"agree": 0, "disagree": 0}, "mean_difference": -0.01, "mean_absolute_difference_as_percent_of_the_mean_size": null, "mean_absolute_difference_in_changes_between_members_as_percent_of_their_mean_size": null}, "HISS against HSE06": {"on_each_member's_sign": {"agree": 0, "disagree": 0}, "on_each_pair's_order": {"agree": 0, "disagree": 0}, "mean_difference": -0.01, "mean_absolute_difference_as_percent_of_the_mean_size": null, "mean_absolute_difference_in_changes_between_members_as_percent_of_their_mean_size": null}, "r²SCAN against HSE06": {"on_each_member's_sign": {"agree": 0, "disagree": 0}, "on_each_pair's_order": {"agree": 0, "disagree": 0}, "mean_difference": 0.025, "mean_absolute_difference_as_percent_of_the_mean_size": null, "mean_absolute_difference_in_changes_between_members_as_percent_of_their_mean_size": null}}}, {"quantity": "the classical barrier to capturing a hole, in eV, where the level is in the gap and the curves give one under 2.5", "methods_and_checks": ["DFT, in supercells of 120 to 224 sites, with the screened hybrid HSE06, r²SCAN with 1/ε∞ of exact exchange (DD-r²SCAN), the middle-range hybrid HISS and plain r²SCAN. Each has its own band edges and its own curves, along the line between the two charges' minima. A small v is a vacancy. These missed their lab check: half of 16 in HSE06 were 0.12 to 2.3 eV where the measured activation energy is under 0.09, so a high one doesn't show that the real capture is slow."], "members": [{"member": "(+3/+2)", "note": "It lies on the hexagonal site of C and the quasi-cubic site of Si. Its own record has further notes.", "r²SCAN": 0.02}, {"member": "(+2/+1)", "note": "It lies on the hexagonal site of C and the quasi-cubic site of Si. Its own record has further notes."}, {"member": "(+1/0)", "note": "It lies on the hexagonal site of C and the quasi-cubic site of Si. Its own record has further notes. HSE06's is 1.6 to over 2.5, by where the extension begins. In HSE06 the range of the hole's barrier includes an extension from a point at which two orbitals seem to mix, which tends to be too high."}, {"member": "(0/-1)", "note": "It lies on the hexagonal site of C and the quasi-cubic site of Si. Its own record has further notes. HSE06's is over 2.5. r²SCAN's rests on an extended curve."}]}]}